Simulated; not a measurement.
{"formula": "Y3Mg2In", "space_group": "P-3m1", "property": "relaxed structure and formation energy", "method": {"name": "r²SCAN", "program": "dft", "known_error": "On alloys and other crystals with few anions or none in our tests, it missed measured formation enthalpies by 0.05 eV per atom and volumes by 1.5% on average. Its competing phases and elements may have used any of our builds. Put on one zero, their energies agreed within 0.13 meV per atom in nine of ten, but about one magnetic run in fifty ended in another state."}, "notes": ["A learned potential took the relaxation's first steps, and DFT finished it. No distortion of lower symmetry was looked for, except any that an order of spins or orbitals brings, so the crystal may be unstable against one.", "The hull is built from a list of measured and predicted phases of these elements, in the same method. Most of those were relaxed by a learned potential and then loosely by DFT, which in a few left the potential's cell as it was.", "In our tests the cohesive energies of 22 transition metals missed by 0.4 eV per atom on average, and a compound carries its elements' errors in proportion.", "The states at the Fermi level are averaged over about 0.1 eV.", "A label such as Y1 counts that element's sites, in the structure's order.", "The formation energy is relative to hcp Y (ferromagnetic in r²SCAN, unlike the real metal; the moments lower that metal by about 40 meV per Y atom), hcp Mg and tetragonal In.", "Our list of phases has no other structure of this formula, so none was compared."], "structure": {"cell": {"a": 5.344, "c": 6.558}, "sites": [["Y", "1a", 0, 0, 0], ["Y", "2d", "1/3", "2/3", 0.3358], ["Mg", "2d", "1/3", "2/3", 0.8475], ["In", "1b", 0, 0, 0.5]], "relaxed_in": "r²SCAN", "before_relaxation": {"source": "a calculated one from the Alexandria database", "space_group": "P-3m1", "cell": {"a": 5.342, "c": 6.554}, "sites": [["Y", "1a", 0, 0, 0], ["Y", "2d", "1/3", "2/3", 0.3339], ["Mg", "2d", "1/3", "2/3", 0.8452], ["In", "1b", 0, 0, 0.5]]}}, "values": {"formation_energy_eV_per_atom": -0.32, "energy_above_hull_meV_per_atom": 0, "cohesive_energy_eV_per_atom": 3.35, "band_gap_eV": 0.0, "states_at_fermi_level_per_eV_per_atom": 0.79, "unenhanced_sommerfeld_coefficient_mJ_per_K2_per_mol_of_atoms": 1.86, "density_g_per_cm3": 4.4, "volume_Å3_per_atom": 27.03, "magnetic_order": "none", "dimensions_of_bonding": 3, "is_polar": false, "nearest_neighbours_Å": {"Y–Mg": 3.2, "Y–In": 3.27}, "neighbours": {"Y1": "6 Mg at 3.24 Å, 2 In at 3.28 Å and 6 Y at 3.79 Å", "Y2": "5 Mg (1 at 3.20, 3 at 3.31 and 1 at 3.36 Å), 3 In at 3.27 Å and 6 Y (3 at 3.76 and 3 at 3.79 Å)", "Mg": "8 Y at 3.20 to 3.36 Å and 3 Mg at 3.68 Å", "In": "8 Y (6 at 3.27 and 2 at 3.28 Å) [cube]"}, "shortest_distances_of_other_pairs_Å": {"Mg–In": 3.84}, "lowest_mixture_of_other_formulas": [{"formula": "Y4Mg3In", "space_group": "R-3m", "share_of_atoms": 0.667, "formation_energy_eV_per_atom": -0.269, "structure_is_from": "Alexandria"}, {"formula": "Y2MgIn", "space_group": "Fm-3m", "share_of_atoms": 0.333, "formation_energy_eV_per_atom": -0.419, "structure_is_by_analogy": true}], "energy_above_that_mixture_meV_per_atom": -1}, "notes_on_the_results": {"notes": ["The relaxed crystal is itself among the listed phases, one from Alexandria.", "No lower state came from starting with parallel or opposed spins."]}, "run_times": {"relaxation_and_ground_state": ["The learned potential PET-MAD, first guess at the structure, which DFT may not use (6 atoms): 10 s on 4 vCPUs (AMD EPYC).", "r²SCAN single point, 11 runs: from 6 s (6 atoms, 243 k-points, light settings) to 17 s (6 atoms, 243 k-points, spin-polarised, light settings) on 4 vCPUs (AMD EPYC), summing to 1.9 min.", "r²SCAN single point (12 atoms, 144 k-points, spin-polarised, light settings): 12 s on 16 vCPUs (AMD EPYC).", "r²SCAN relaxation (6 atoms, 288 k-points, 5 steps): 14 s on 4 vCPUs (AMD EPYC).", "r²SCAN single point with band energies (6 atoms, 288 k-points, bands at 131 k-points): 10 s on 4 vCPUs (AMD EPYC).", "Together these used 13 vCPU-minutes."]}}